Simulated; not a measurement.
{"formula": "Ag3TaS4", "space_group": "P-43m", "property": "point defect", "of": {"defect": "interstitial S"}, "method": {"name": "HSE06 supercell at one k-point, with the atoms held where r²SCAN+rVV10 left them after a search in PBEsol, and corrected for its size", "program": "VASP 6.6.1, with our DFT code for the band gap and the permittivities, and pydefect 0.10.1 for the correction", "known_error": "This sort of defect wasn't checked systematically, but donors' levels deeper than 0.1 eV were 0.3 eV from measured ones on average, and anion vacancies' 0.5 eV; it binds localised holes less deeply than our study in r²SCAN, by up to 2 eV in the widest gaps."}, "notes": ["Charges from +2 to −2 were calculated, in a supercell of 48 atoms whose images lie 10.4 Å apart. There, at one mean-value k-point, away from Γ, VASP relaxed 17 defect structures with PBEsol, and then, with r²SCAN+rVV10, the best at each charge that the defect held. A relaxation stops, often at its first step in the second functional, once it is predicted to gain under 4 meV more in the first or 8 meV in the second, and that gain is counted. One that runs out of steps may have up to 50 meV left. The size correction (after Kumagai and Oba) uses a static permittivity of 4.9.", "Only its likeliest places were calculated, so a lower one may have been missed. Only the nearest neighbours are listed, so longer bonds may be left out.", "The remaining notes are on the crystal's structure and ground state.", "r²SCAN+rVV10 puts Cu's and Ag's filled d levels too high, so such a compound's gap is typically 0.6 to 1.1 eV too narrow, and can close."], "caution": "Some of these results are doubtful; see the notes after them.", "structure": {"cell": {"a": 6.015}, "sites": [["Ag", "3c", 0, 0.5, 0.5], ["Ta", "1b", 0.5, 0.5, 0.5], ["S", "4e", 0.2762, 0.2762, 0.2762]], "relaxed_in": "r²SCAN+rVV10", "starting_structure": "a calculated one, made by putting other elements into a structure from the Materials Project or the Crystallography Open Database and relaxing it with the learned potential PET-OMat"}, "values": {"host_band_gap_eV": 2.78, "stable_charges": [0, -2], "further_charges_may_be_stable": true, "transition_levels": [{"charges": "0/-2", "above_valence_band_eV": 2.53, "below_conduction_band_eV": 0.25}]}, "ground_state": {"method": "r²SCAN+rVV10", "program": "our DFT code", "energy_above_hull_meV_per_atom": 34, "magnetic_order": "none"}, "notes_on_the_results": {"notes": ["VASP then ran HSE06 on six of the defect's structures and on the perfect cell, with the atoms held. Those are the states that were stable in r²SCAN or might become so, and the hybrid hasn't tested any other charge. The valence-band top is the perfect cell's highest level, moved by r²SCAN's step from its k-point to the true top, and the gap of 2.8 eV is HSE06's by our DFT code. These values leave out spin–orbit coupling, which narrows the ground state's gap by 0.05 eV.", "As the Fermi level rises through the gap, the defect's charge goes from 0 to −2. (0/−2) lies 2.53 eV above the valence-band top and 0.25 eV below the conduction-band bottom. It takes more than one electron at once, but there the charge −1 lies 0.03 eV higher, so near that a negative U isn't shown. No positive state was found to be stable in the gap.", "Counting from the valence-band top, the study from r²SCAN+rVV10's energies, in the same gap, has (0/−1) at 2.33 eV; (−1/−2) at 2.45 eV. That study's energy at a charge of −1 isn't plain r²SCAN's, whose self-interaction tends to spread a carrier. The trapped hole's energy is taken from its orbital, as calculated in the same structure without that carrier.", "At a charge of −2, it has 3 Ag at 2.56 to 2.60 Å and 1 Ta at 2.56 Å. At a charge of 0, it has 1 S at 2.05 Å and 1 Ag at 2.41 Å, and one S atom has moved 0.9 Å away from it.", "With self-interaction taken out, the study in r²SCAN traps a hole 2.45 eV from the valence-band top, at a charge of −1. Methods can differ by half an eV or more on such a carrier, even on one structure.", "That near the conduction-band bottom, and at so high a charge, (0/−2) may not lie in the gap at all, given the error of the correction for the cell's size.", "HSE06 often makes so wide a gap too narrow, by a few tenths of an eV or, in the widest, by over 2 eV, so levels may lie further from one edge or both than is given, and one just inside the true gap may be missed."]}, "run_times": {"this_property": ["Our DFT code, r²SCAN single point, 2 runs (8 atoms): 7 s (54 k-points) and 8 s (256 k-points) on 4 vCPUs (AMD EPYC).", "Our DFT code, r²SCAN single point with band energies, 3 runs (8 atoms, 54 k-points): from 7 s (bands at 6 k-points) to 11 s (bands at 4 k-points) on 4 vCPUs, summing to 26 s.", "Our DFT code, HSE06 single point with band energies (8 atoms, 54 k-points, bands at 2 k-points): 42 s on 16 vCPUs (AMD EPYC).", "Our DFT code, r²SCAN single point with band energies (8 atoms, 5×5×5 k-mesh, bands at 4 k-points): 6 s on 4 vCPUs (AMD EPYC).", "Our DFT code, r²SCAN DFPT Γ-point phonons, permittivity and Born charges with their ground state (8 atoms, 5×5×5 k-mesh, further k-points of its own for the field's response): 24 s on 16 vCPUs (AMD EPYC).", "pydefect, finite-size charge corrections, 28 runs: 2 to 4 s each on 4 vCPUs, summing to 69 s.", "Its runs, timed or not, include those on the perfect crystal, and the semilocal search for the defect's structures."]}}